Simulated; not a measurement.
{"material": "amorphous Sm₀.₆Ga₀.₄O₁.₅ on 4H-SiC", "family": "amorphous insulators on GaN and silicon carbide", "design": {"channel": "4H-SiC", "host": "Sm", "guest": "Ga", "share": 0.4, "nitrogen": 0}, "what": "one cell of amorphous Sm₀.₆Ga₀.₄O₁.₅", "formula": "Ga17Sm25O63", "method": "Quenched from the melt with the learned potential PET-MAD, which also gave the vibrations, and relaxed with its cell in r²SCAN (our DFT code). The gap with vibrations is from one snapshot, so its difference from the gap at rest is noisy. A gap is at Γ. It passes over one filled level for every 20 anions, and up to as many empty ones that are spread over fewer than ten atoms. The optical permittivity is from r²SCAN in VASP.", "check_against_measurements": {"summary": "Barriers for holes were compared with 18 photoemission values from three groups, mostly of simple oxides on GaN. A change of insulator within one group's values was 0.63 eV off, against 1.03 eV for predicting no change, but among the metal oxides alone it was hardly better than predicting no change. Barriers for electrons failed the same check (1.6 eV off, no better than no change), and oxynitrides, the interface's own dipole and the other properties are unchecked.", "properties": {"barrier for holes": {"bar": "missed, with an error in a change of 0.63 eV, where 0.5 was allowed and predicting no change gives 1.03", "least_change_taken_as_resolved": "0.65 eV"}}, "failed": {"barrier for electrons": "an error in a change of 1.63 eV, against a bar of 0.50 and 1.60 for predicting no change"}}, "known_limit": "Against 12 measured cases on GaN and SiC, ten of this method's conduction edges were within about 0.8 eV, as often high as low. MgO's was about 3 eV too low, and that of an oxide of Al and Ti 1.5 eV too high. So a change in the barrier for electrons between insulators was no better than predicting none. Where our DFT code holds a lanthanide's 4f shell in the core, it uses pslibrary's PAW files with an added f projector. That projector was set by agreement with VASP, so a repeat in VASP isn't wholly independent.", "caveats": ["The learned potential treated Sm as Y. DFT has Sm with its 4f shell in the core, so the edges leave out any 4f levels.", "By our own rule, a cell is partly crystallised if its cations' strongest Bragg peak is over half a perfect crystal's. Glassy ones have 0.15 to 0.4 of it, and some lie between.", "The hybrid's gaps of these glasses can miss those of real films by about 2 eV either way. Silica's is 9.9 eV against a measured 8.9 (Afanas'ev and Stesmans, 2000), and MgO's barriers on GaN are 2.3 eV for holes and 0.1 for electrons, against a measured 1.2 and 2.8 (Supardan and colleagues, 2019)."], "quench_ps": 13.8, "partly_crystallised": false, "density_g_cm3": 6.264, "optical_permittivity_zz": 3.65, "gap_ev": {"r2scan": 3.59, "hse06": 4.626, "dielectric_dependent_pbe0": 5.585, "dielectric_dependent_pbe0_with_vibrations": 5.447}, "cations": {"Ga": {"anions_around": 4.235, "median_bond_angstrom": 1.86}, "Sm": {"anions_around": 6.32, "median_bond_angstrom": 2.373}}, "largest_force_left_ev_angstrom": 0.029, "structure_from_learned_potential": {"lattice_angstrom": [[11.543, 0.0, 0.0], [0.0, 11.543, 0.0], [0.0, 0.0, 11.543]], "sites_fractional": [["O", 0.7106, 0.2448, 0.5232], ["Sm", 0.1054, 0.3633, 0.6065], ["O", 0.0827, 0.0871, 0.0354], ["O", 0.9834, 0.3442, 0.9623], ["O", 0.4393, 0.5652, 0.6534], ["O", 0.9185, 0.9276, 0.1759], ["Ga", 0.8875, 0.6641, 0.934], ["Ga", 0.2873, 0.947, 0.3222], ["Sm", 0.5361, 0.4889, 0.7974], ["Ga", 0.4115, 0.7117, 0.9375], ["Ga", 0.3365, 0.5512, 0.5296], ["Ga", 0.5278, 0.9278, 0.3803], ["Sm", 0.6926, 0.106, 0.9171], ["O", 0.4381, 0.497, 0.4167], ["O", 0.1554, 0.5425, 0.0109], ["O", 0.046, 0.9559, 0.8119], ["Ga", 0.976, 0.8479, 0.7081], ["O", 0.4751, 0.7773, 0.8073], ["O", 0.5062, 0.783, 0.0497], ["Sm", 0.8923, 0.1175, 0.2068], ["O", 0.2319, 0.2981, 0.0139], ["O", 0.4788, 0.3418, 0.9269], ["Sm", 0.9358, 0.9553, 0.9719], ["Ga", 0.0433, 0.9008, 0.292], ["O", 0.7661, 0.7321, 0.3497], ["O", 0.7835, 0.2546, 0.2858], ["O", 0.8453, 0.1212, 0.0287], ["O", 0.8776, 0.7464, 0.7865], ["O", 0.7365, 0.2045, 0.7686], ["Sm", 0.3211, 0.2812, 0.8478], ["Sm", 0.875, 0.3284, 0.7896], ["Ga", 0.0785, 0.4673, 0.8971], ["O", 0.9188, 0.4187, 0.6294], ["Sm", 0.5939, 0.6089, 0.396], ["O", 0.8501, 0.5767, 0.0778], ["O", 0.3406, 0.0233, 0.0258], ["O", 0.0012, 0.0447, 0.3566], ["O", 0.0156, 0.7387, 0.3026], ["Ga", 0.5613, 0.3133, 0.0651], ["O", 0.5707, 0.6342, 0.2166], ["Sm", 0.9677, 0.0938, 0.5386], ["O", 0.5484, 0.9781, 0.9038], ["Sm", 0.6722, 0.814, 0.8417], ["Sm", 0.5098, 0.9829, 0.0979], ["O", 0.0182, 0.2674, 0.1886], ["Sm", 0.3146, 0.4586, 0.0982], ["O", 0.1758, 0.398, 0.7874], ["Ga", 0.4425, 0.7245, 0.1879], ["O", 0.6748, 0.6085, 0.8529], ["O", 0.262, 0.3766, 0.2695], ["Ga", 0.0842, 0.2479, 0.0419], ["O", 0.669, 0.7509, 0.6505], ["O", 0.9371, 0.5323, 0.843], ["Sm", 0.3765, 0.1504, 0.5551], ["O", 0.4145, 0.8705, 0.2517], ["O", 0.6111, 0.9991, 0.2599], ["O", 0.4786, 0.3841, 0.1824], ["O", 0.4494, 0.5617, 0.9639], ["O", 0.8934, 0.9299, 0.5959], ["O", 0.3505, 0.9231, 0.6553], ["Ga", 0.2143, 0.9005, 0.5769], ["O", 0.1413, 0.0435, 0.5933], ["O", 0.586, 0.159, 0.0761], ["O", 0.392, 0.9999, 0.4343], ["O", 0.4686, 0.2395, 0.4054], ["O", 0.2663, 0.1129, 0.7911], ["Sm", 0.3654, 0.9462, 0.8488], ["Sm", 0.8585, 0.7484, 0.1774], ["Sm", 0.8383, 0.3647, 0.4531], ["Sm", 0.8657, 0.4, 0.1429], ["O", 0.3112, 0.6416, 0.1688], ["O", 0.6933, 0.42, 0.7168], ["Ga", 0.8612, 0.6164, 0.4065], ["Sm", 0.7429, 0.8496, 0.5124], ["O", 0.1751, 0.879, 0.4162], ["Ga", 0.2118, 0.034, 0.1102], ["O", 0.309, 0.7104, 0.5124], ["Ga", 0.1156, 0.0846, 0.7498], ["O", 0.171, 0.8933, 0.1849], ["O", 0.7555, 0.7621, 0.0118], ["O", 0.5497, 0.7829, 0.4474], ["Ga", 0.6385, 0.2742, 0.6623], ["Sm", 0.1524, 0.2416, 0.3371], ["O", 0.4793, 0.2578, 0.6848], ["Sm", 0.4597, 0.7622, 0.6208], ["O", 0.8916, 0.4936, 0.3105], ["O", 0.9287, 0.6684, 0.5386], ["O", 0.1095, 0.7939, 0.6358], ["O", 0.6946, 0.4024, 0.0553], ["O", 0.7885, 0.9591, 0.8611], ["O", 0.9904, 0.7625, 0.0138], ["Sm", 0.8062, 0.5865, 0.6794], ["O", 0.2748, 0.7917, 0.9377], ["O", 0.7394, 0.5329, 0.4893], ["O", 0.0025, 0.2686, 0.4598], ["Sm", 0.6482, 0.5941, 0.0429], ["Sm", 0.1146, 0.6894, 0.4749], ["Ga", 0.4101, 0.3649, 0.3287], ["O", 0.0114, 0.2019, 0.713], ["O", 0.2462, 0.0924, 0.2574], ["O", 0.6379, 0.0036, 0.4842], ["Sm", 0.1653, 0.7246, 0.0734], ["O", 0.238, 0.2592, 0.5126], ["O", 0.1821, 0.5135, 0.5217], ["Sm", 0.6332, 0.1606, 0.3666]]}, "structure_after_r2scan": {"lattice_angstrom": [[11.422, 0.204, 0.527], [0.204, 11.929, -0.101], [0.527, -0.101, 11.609]], "sites_fractional": [["O", 0.7388, 0.2175, 0.5201], ["Sm", 0.1126, 0.3669, 0.6225], ["O", 0.0813, 0.0927, 0.0517], ["O", 0.9951, 0.3448, 0.978], ["O", 0.438, 0.5656, 0.6391], ["O", 0.9129, 0.9198, 0.1844], ["Ga", 0.9063, 0.6768, 0.9157], ["Ga", 0.2707, 0.9493, 0.3225], ["Sm", 0.5277, 0.4921, 0.7824], ["Ga", 0.3957, 0.7163, 0.9381], ["Ga", 0.3513, 0.5458, 0.5133], ["Ga", 0.5213, 0.9243, 0.3729], ["Sm", 0.7122, 0.0955, 0.9201], ["O", 0.4668, 0.4884, 0.4037], ["O", 0.1508, 0.5371, 0.0297], ["O", 0.0277, 0.9739, 0.8035], ["Ga", 0.9671, 0.8608, 0.7062], ["O", 0.4602, 0.7719, 0.8003], ["O", 0.5012, 0.7976, 0.0248], ["Sm", 0.9223, 0.1175, 0.2188], ["O", 0.244, 0.294, 0.0192], ["O", 0.4769, 0.3541, 0.9281], ["Sm", 0.9551, 0.9521, 0.9881], ["Ga", 0.0132, 0.8857, 0.3047], ["O", 0.7854, 0.7392, 0.3313], ["O", 0.7973, 0.2632, 0.2846], ["O", 0.8501, 0.1198, 0.0454], ["O", 0.8743, 0.7541, 0.7824], ["O", 0.7652, 0.1845, 0.7544], ["Sm", 0.3332, 0.2692, 0.8422], ["Sm", 0.8564, 0.3491, 0.815], ["Ga", 0.0881, 0.4631, 0.9142], ["O", 0.92, 0.4355, 0.6398], ["Sm", 0.6224, 0.6034, 0.3573], ["O", 0.7312, 0.5209, 0.2037], ["O", 0.3324, 0.0346, 0.0195], ["O", 0.9311, 0.0046, 0.3921], ["O", 0.0336, 0.7268, 0.3002], ["Ga", 0.5778, 0.3133, 0.0397], ["O", 0.5809, 0.693, 0.1958], ["Sm", 0.9193, 0.1136, 0.5726], ["O", 0.5479, 0.9848, 0.8815], ["Sm", 0.6577, 0.8008, 0.8488], ["Sm", 0.5036, 0.9912, 0.0838], ["O", 0.0396, 0.2699, 0.2044], ["Sm", 0.3242, 0.4587, 0.0886], ["O", 0.194, 0.3995, 0.7983], ["Ga", 0.4346, 0.7433, 0.1728], ["O", 0.6685, 0.6006, 0.8305], ["O", 0.2927, 0.3821, 0.2672], ["Ga", 0.096, 0.2504, 0.0511], ["O", 0.6668, 0.7643, 0.6467], ["O", 0.951, 0.5331, 0.8666], ["Sm", 0.3862, 0.1302, 0.5618], ["O", 0.4028, 0.8834, 0.2373], ["O", 0.6229, 0.9713, 0.2437], ["O", 0.514, 0.4054, 0.1615], ["O", 0.4431, 0.5726, 0.96], ["O", 0.8596, 0.9425, 0.6331], ["O", 0.3366, 0.9192, 0.6439], ["Ga", 0.1986, 0.9124, 0.5735], ["O", 0.1193, 0.0495, 0.5886], ["O", 0.5815, 0.1644, 0.0644], ["O", 0.3787, 0.9986, 0.4223], ["O", 0.4812, 0.2363, 0.3808], ["O", 0.2615, 0.1106, 0.7758], ["Sm", 0.3558, 0.9424, 0.8438], ["Sm", 0.7472, 0.8174, 0.1616], ["Sm", 0.8466, 0.3776, 0.4625], ["Sm", 0.8698, 0.3957, 0.1607], ["O", 0.3172, 0.6476, 0.1671], ["O", 0.6894, 0.3964, 0.7038], ["Ga", 0.8966, 0.6348, 0.3711], ["Sm", 0.7505, 0.8579, 0.5011], ["O", 0.165, 0.8771, 0.4205], ["Ga", 0.2055, 0.0305, 0.1195], ["O", 0.325, 0.6982, 0.486], ["Ga", 0.1083, 0.0966, 0.7426], ["O", 0.1533, 0.9014, 0.1946], ["O", 0.7656, 0.6933, 0.0075], ["O", 0.5644, 0.7884, 0.4312], ["Ga", 0.6539, 0.2502, 0.6638], ["Sm", 0.1759, 0.2577, 0.3496], ["O", 0.4943, 0.2313, 0.6874], ["Sm", 0.4592, 0.7584, 0.6055], ["O", 0.9405, 0.4915, 0.3189], ["O", 0.9221, 0.6955, 0.5187], ["O", 0.1059, 0.7996, 0.6375], ["O", 0.7233, 0.3747, 0.9915], ["O", 0.7577, 0.9199, 0.9761], ["O", 0.9959, 0.763, 0.9983], ["Sm", 0.8029, 0.6017, 0.6593], ["O", 0.2601, 0.8007, 0.9594], ["O", 0.7514, 0.5489, 0.4825], ["O", 0.0091, 0.2657, 0.4739], ["Sm", 0.6373, 0.5609, 0.0441], ["Sm", 0.1274, 0.686, 0.4733], ["Ga", 0.4426, 0.3679, 0.3106], ["O", 0.0097, 0.2205, 0.7332], ["O", 0.23, 0.0907, 0.2634], ["O", 0.6088, 0.0089, 0.481], ["Sm", 0.1424, 0.7163, 0.1062], ["O", 0.2533, 0.2546, 0.5274], ["O", 0.196, 0.5083, 0.5204], ["Sm", 0.649, 0.1497, 0.3577]]}, "run_times": ["r²SCAN and HSE06 on the channel's crystal in our DFT code (8 atoms): 8 s on 16 vCPUs (Intel Xeon).", "melt, quench and vibrations of the glass with PET-MAD, 6 runs (105 atoms): 1,373 to 2,282 s each on 4 vCPUs (AMD EPYC).", "r²SCAN relaxation of the glass in our DFT code, 6 runs (105 atoms): 150 to 548 s each on 16 vCPUs (AMD EPYC, Intel Xeon).", "levels of the glass in our DFT code, once with HSE06 and twice with dielectric-dependent PBE0, 6 runs (105 atoms): 307 to 929 s each on 16 vCPUs (AMD EPYC, Intel Xeon).", "melt and quench of the insulator on the channel with PET-MAD, 10 runs (280 atoms): 977 to 1,417 s each on 16 vCPUs (AMD EPYC, Intel Xeon).", "r²SCAN relaxation of the stack in our DFT code, 10 runs (376 atoms): 235 to 572 s each on 16 vCPUs (AMD EPYC, Intel Xeon)."]}